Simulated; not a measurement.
{"formula": "CaMn3(CO3)4", "space_group": "R32", "property": "shifts of the vibrations at Γ with pressure", "method": {"name": "harmonic modes at Γ, from force constants by displacements in r²SCAN+U, in cells with 2% less and more volume, with the shape and atoms relaxed, in the same magnetic order", "program": "The DFT code, with our own scripts for the modes and their slopes", "known_error": "We haven't tested a magnet's slopes against measurement, but in 14 insulators without moments, half of 62 measured slopes, all under 10 cm⁻¹ per GPa, were met within 0.4."}, "notes": ["A Grüneisen parameter is −d ln ν/d ln V, and a slope is that times the frequency over the bulk modulus, both at zero pressure and 0 K.", "A line whose frequency is imaginary or zero is given no shift.", "In our tests, two codes' Grüneisen parameters differed by up to 0.15 for lines above 170 cm⁻¹, and mostly by up to 0.4 for those from 90 to 150, and none under 90 was compared. For a line near 90 cm⁻¹ that pressure softens fast, they were −5.9 and −4.4.", "Polar modes are taken at their transverse frequencies.", "The magnetic order lowers the symmetry, and so splits some lines. Their means are given.", "A negative frequency is an imaginary one.", "Wavevectors q are in the reciprocal axes of the conventional cell. After ≡ comes the shortest equivalent one.", "The remaining notes are on the crystal's structure and ground state.", "In our tests on oxides of divalent Mn or Ni, the gap in r²SCAN with a U was mostly too narrow, by up to 1.8 eV.", "r²SCAN+U can choose the wrong magnetic order, or give one to a crystal that really has none."], "caution": "Some of these results are doubtful; see the notes after them.", "structure": {"cell": {"a": 9.734, "c": 8.09}, "sites": [["Ca", "3a", 0, 0, 0], ["Mn", "9d", 0.534, 0, 0], ["C", "3b", 0, 0, 0.5], ["C", "9e", 0.4629, 0, 0.5], ["O", "9e", 0.5949, 0, 0.5], ["O", "9e", 0.868, 0, 0.5], ["O", "18f", -0.0008, 0.2003, 0.8244]], "relaxed_in": "r²SCAN+U (U = 1.7 eV on Mn)", "starting_structure": "a calculated one from the Alexandria database"}, "values": {"highest_mode_slope_cm-1_per_GPa": 4.7, "highest_mode_gruneisen_parameter": 0.32, "least_gruneisen_parameter_of_modes_from_50_cm-1": -2.6, "modes": [{"frequency_cm-1": -27, "symmetry": "A2", "allowed_in": "infrared", "gruneisen_parameter": null, "slope_cm-1_per_GPa": null, "kinetic_energy_and_motion": "O 69%, Ca 16%, Mn 15%; turns CO₃ groups"}, {"frequency_cm-1": 84, "symmetry": "E", "allowed_in": "Raman and infrared", "gruneisen_parameter": -2.6, "slope_cm-1_per_GPa": -2.2, "kinetic_energy_and_motion": "O 44%, Mn 30%, Ca 26%"}, {"frequency_cm-1": 106, "symmetry": "E", "allowed_in": "Raman and infrared", "gruneisen_parameter": -0.8, "slope_cm-1_per_GPa": -0.9, "kinetic_energy_and_motion": "O 52%, Mn 30%; shifts CO₃ groups"}, {"frequency_cm-1": 111, "symmetry": "A2", "allowed_in": "infrared", "gruneisen_parameter": -1.1, "slope_cm-1_per_GPa": -1.2, "kinetic_energy_and_motion": "Mn 52%, O 40%"}, {"frequency_cm-1": 119, "symmetry": "A1", "allowed_in": "Raman", "gruneisen_parameter": 0.0, "slope_cm-1_per_GPa": 0.0, "kinetic_energy_and_motion": "Mn 56%, O 34%"}, {"frequency_cm-1": 141, "symmetry": "E", "allowed_in": "Raman and infrared", "gruneisen_parameter": 0.3, "slope_cm-1_per_GPa": 0.5, "kinetic_energy_and_motion": "O 60%, Mn 28%"}, {"frequency_cm-1": 146, "symmetry": "A2", "allowed_in": "infrared", "gruneisen_parameter": -1.1, "slope_cm-1_per_GPa": -1.6, "kinetic_energy_and_motion": "O 80%"}, {"frequency_cm-1": 151, "symmetry": "A2", "allowed_in": "infrared", "gruneisen_parameter": -0.2, "slope_cm-1_per_GPa": -0.3, "kinetic_energy_and_motion": "O 93%; turns CO₃ groups"}, {"frequency_cm-1": 175, "symmetry": "E", "allowed_in": "Raman and infrared", "gruneisen_parameter": 0.82, "slope_cm-1_per_GPa": 1.4, "kinetic_energy_and_motion": "O 56%, Mn 38%"}, {"frequency_cm-1": 185, "symmetry": "A2", "allowed_in": "infrared", "gruneisen_parameter": 0.36, "slope_cm-1_per_GPa": 0.7, "kinetic_energy_and_motion": "Mn 44%, O 26%, Ca 24%"}, {"frequency_cm-1": 185, "symmetry": "E", "allowed_in": "Raman and infrared", "gruneisen_parameter": 0.61, "slope_cm-1_per_GPa": 1.1, "kinetic_energy_and_motion": "Mn 58%, O 36%"}, {"frequency_cm-1": 210, "symmetry": "E", "allowed_in": "Raman and infrared", "gruneisen_parameter": 1.52, "slope_cm-1_per_GPa": 3.2, "kinetic_energy_and_motion": "O 56%, Ca 32%"}, {"frequency_cm-1": 237, "symmetry": "A1", "allowed_in": "Raman", "gruneisen_parameter": 1.7, "slope_cm-1_per_GPa": 4.0, "kinetic_energy_and_motion": "O 59%, Mn 36%"}, {"frequency_cm-1": 239, "symmetry": "E", "allowed_in": "Raman and infrared", "gruneisen_parameter": 1.15, "slope_cm-1_per_GPa": 2.8, "kinetic_energy_and_motion": "O 84%"}, {"frequency_cm-1": 255, "symmetry": "A2", "allowed_in": "infrared", "gruneisen_parameter": 2.64, "slope_cm-1_per_GPa": 6.8, "kinetic_energy_and_motion": "O 53%, Ca 40%"}, {"frequency_cm-1": 278, "symmetry": "E", "allowed_in": "Raman and infrared", "gruneisen_parameter": 2.57, "slope_cm-1_per_GPa": 7.2, "kinetic_energy_and_motion": "O 66%, Mn 18%; stretches Mn–O"}, {"frequency_cm-1": 293, "symmetry": "A2", "allowed_in": "infrared", "gruneisen_parameter": 2.79, "slope_cm-1_per_GPa": 8.2, "kinetic_energy_and_motion": "O 68%, Mn 21%; stretches Mn–O"}, {"frequency_cm-1": 307, "symmetry": "E", "allowed_in": "Raman and infrared", "gruneisen_parameter": 2.65, "slope_cm-1_per_GPa": 8.2, "kinetic_energy_and_motion": "O 70%, Mn 19%; stretches Mn–O"}, {"frequency_cm-1": 308, "symmetry": "A2", "allowed_in": "infrared", "gruneisen_parameter": 2.64, "slope_cm-1_per_GPa": 8.2, "kinetic_energy_and_motion": "O 65%, Mn 24%; stretches Mn–O"}, {"frequency_cm-1": 322, "symmetry": "E", "allowed_in": "Raman and infrared", "gruneisen_parameter": 2.15, "slope_cm-1_per_GPa": 7.0, "kinetic_energy_and_motion": "O 80%; turns CO₃ groups"}, {"frequency_cm-1": 335, "symmetry": "E", "allowed_in": "Raman and infrared", "gruneisen_parameter": 2.21, "slope_cm-1_per_GPa": 7.5, "kinetic_energy_and_motion": "O 76%, Mn 17%; stretches Mn–O"}, {"frequency_cm-1": 366, "symmetry": "A1", "allowed_in": "Raman", "gruneisen_parameter": 2.07, "slope_cm-1_per_GPa": 7.6, "kinetic_energy_and_motion": "O 89%; turns CO₃ groups"}, {"frequency_cm-1": 689, "symmetry": "E", "allowed_in": "Raman and infrared", "gruneisen_parameter": 0.23, "slope_cm-1_per_GPa": 1.6, "kinetic_energy_and_motion": "O 92%; bends CO₃ groups"}, {"frequency_cm-1": 703, "symmetry": "A1", "allowed_in": "Raman", "gruneisen_parameter": 0.27, "slope_cm-1_per_GPa": 1.9, "kinetic_energy_and_motion": "O 92%; bends CO₃ groups"}, {"frequency_cm-1": 709, "symmetry": "E", "allowed_in": "Raman and infrared", "gruneisen_parameter": 0.3, "slope_cm-1_per_GPa": 2.1, "kinetic_energy_and_motion": "O 91%; bends CO₃ groups"}, {"frequency_cm-1": 713, "symmetry": "A2", "allowed_in": "infrared", "gruneisen_parameter": 0.33, "slope_cm-1_per_GPa": 2.4, "kinetic_energy_and_motion": "O 92%; bends CO₃ groups"}, {"frequency_cm-1": 728, "symmetry": "E", "allowed_in": "Raman and infrared", "gruneisen_parameter": 0.35, "slope_cm-1_per_GPa": 2.5, "kinetic_energy_and_motion": "O 91%; bends CO₃ groups"}, {"frequency_cm-1": 842, "symmetry": "A2", "allowed_in": "infrared", "gruneisen_parameter": -0.13, "slope_cm-1_per_GPa": -1.1, "kinetic_energy_and_motion": "C 78%, O 22%; bends CO₃ groups"}, {"frequency_cm-1": 852, "symmetry": "E", "allowed_in": "Raman and infrared", "gruneisen_parameter": -0.1, "slope_cm-1_per_GPa": -0.8, "kinetic_energy_and_motion": "C 77%, O 23%; bends CO₃ groups"}, {"frequency_cm-1": 852, "symmetry": "A2", "allowed_in": "infrared", "gruneisen_parameter": -0.12, "slope_cm-1_per_GPa": -1.0, "kinetic_energy_and_motion": "C 77%, O 23%; bends CO₃ groups"}, {"frequency_cm-1": 1098, "symmetry": "A1", "allowed_in": "Raman", "gruneisen_parameter": 0.35, "slope_cm-1_per_GPa": 3.8, "kinetic_energy_and_motion": "O 100%; stretches C–O symmetrically"}, {"frequency_cm-1": 1101, "symmetry": "E", "allowed_in": "Raman and infrared", "gruneisen_parameter": 0.34, "slope_cm-1_per_GPa": 3.7, "kinetic_energy_and_motion": "O 100%; stretches C–O symmetrically"}, {"frequency_cm-1": 1110, "symmetry": "A1", "allowed_in": "Raman", "gruneisen_parameter": 0.36, "slope_cm-1_per_GPa": 4.0, "kinetic_energy_and_motion": "O 100%; stretches C–O symmetrically"}, {"frequency_cm-1": 1422, "symmetry": "E", "allowed_in": "Raman and infrared", "gruneisen_parameter": 0.42, "slope_cm-1_per_GPa": 6.0, "kinetic_energy_and_motion": "C 74%, O 26%; stretches C–O antisymmetrically"}, {"frequency_cm-1": 1445, "symmetry": "E", "allowed_in": "Raman and infrared", "gruneisen_parameter": 0.41, "slope_cm-1_per_GPa": 6.0, "kinetic_energy_and_motion": "C 73%, O 27%; stretches C–O antisymmetrically"}, {"frequency_cm-1": 1449, "symmetry": "A2", "allowed_in": "infrared", "gruneisen_parameter": 0.28, "slope_cm-1_per_GPa": 4.1, "kinetic_energy_and_motion": "C 73%, O 27%; stretches C–O antisymmetrically"}, {"frequency_cm-1": 1462, "symmetry": "A1", "allowed_in": "Raman", "gruneisen_parameter": 0.45, "slope_cm-1_per_GPa": 6.7, "kinetic_energy_and_motion": "C 74%, O 26%; stretches C–O antisymmetrically"}, {"frequency_cm-1": 1473, "symmetry": "E", "allowed_in": "Raman and infrared", "gruneisen_parameter": 0.32, "slope_cm-1_per_GPa": 4.7, "kinetic_energy_and_motion": "C 73%, O 27%; stretches C–O antisymmetrically"}], "bulk_modulus_GPa": 99, "percent_change_of_axes_for_1_percent_of_volume": {"a": 0.19, "c": 0.61}}, "ground_state": {"method": "r²SCAN+U", "program": "dft", "energy_above_hull_meV_per_atom": 15, "magnetic_order": "antiferromagnetic"}, "notes_on_the_results": {"notes": ["The lowest frequency is too near zero to tell whether the crystal would distort, since for such a vibration a real one under 60 cm⁻¹ can't be told from an imaginary one.", "Its harmonic spectrum, by frozen waves, has a mode of 56i cm⁻¹ at q = (0, 1/2, 1) ≡ (1/2, 1/2, 0), so the crystal may distort at 0 K, and all of this is for the undistorted structure."]}, "run_times": {"this_property": ["r²SCAN+U relaxation in a fixed cell, 7 runs (40 atoms, 108 k-points, spin-polarised): from 79 s (2 steps) to 2.7 min (6 steps) on 16 vCPUs (AMD EPYC), summing to 14 min.", "r²SCAN+U finite-difference Γ-point phonons with their ground state, 3 runs (40 atoms, 20 k-points, spin-polarised): 9.6 to 45 min each on 16 vCPUs, summing to 72 min.", "Together these used 23 vCPU-hours."]}}